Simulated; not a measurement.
{"formula": "ZnMoO4", "space_group": "P-1", "property": "spin–orbit splittings at the band edges", "method": {"name": "r²SCAN with spin–orbit coupling", "program": "dft", "known_error": "In our tests on 11 semiconductors with no atom heavier than tellurium, r²SCAN's split-off energies were typically 5% under the measured ones (in Carrier and Wei, arXiv:cond-mat/0403409), while its gaps are usually too narrow, and its spin splittings have had only one test against measurement (Sakano et al., arXiv:1205.3005)."}, "notes": ["The bands, and so the gap, were made self-consistent with spin–orbit coupling, with no atom moved.", "The crystal has an inversion, which with time reversal keeps every level twofold, so no band's spins are split.", "Coordinates of k are in the reciprocal axes of the conventional cell.", "The remaining notes are on the crystal's structure and ground state.", "In a wide-gap oxide of Ti, V, Nb, Ta, Mo or W, the gap in r²SCAN is typically 0 to 15% below the measured edge of absorption, by our tests."], "structure": {"cell": {"a": 6.955, "b": 8.34, "c": 9.695, "alpha": 96.58, "beta": 107.02, "gamma": 101.71}, "sites": [["Zn", "2i", 0.0322, 0.1144, 0.2877], ["Zn", "2i", 0.2537, 0.6952, 0.9099], ["Zn", "2i", 0.4662, 0.3056, 0.512], ["Mo", "2i", 0.0226, 0.2964, 0.625], ["Mo", "2i", 0.3003, 0.3969, 0.1602], ["Mo", "2i", 0.4943, 0.0108, 0.2433], ["O", "2i", 0.0221, 0.123, 0.7141], ["O", "2i", 0.0487, 0.2681, 0.1432], ["O", "2i", 0.1425, 0.2723, 0.4837], ["O", "2i", 0.1523, 0.4805, 0.7531], ["O", "2i", 0.2347, 0.7005, 0.4612], ["O", "2i", 0.2546, 0.5619, 0.0725], ["O", "2i", 0.2643, 0.867, 0.7625], ["O", "2i", 0.3396, 0.9048, 0.0699], ["O", "2i", 0.3507, 0.1372, 0.3181], ["O", "2i", 0.441, 0.289, 0.0768], ["O", "2i", 0.4467, 0.4775, 0.3501], ["O", "2i", 0.4501, 0.135, 0.6465]], "relaxed_in": "r²SCAN", "starting_structure": "a measured one from the Crystallography Open Database"}, "values": {"r²SCAN_gap_without_the_coupling_eV": 3.9, "r²SCAN_gap_with_the_coupling_eV": 3.9, "valence_top_at": "near k = (−0.31, 0.44, 0.27)", "conduction_bottom_at": "zone-boundary point k = (0, 0, 0.5)", "valence_spin_splitting_meV": 0, "valence_spin_splitting_coefficient_α_eV_Å": 0, "conduction_spin_splitting_meV": 0, "conduction_spin_splitting_coefficient_α_eV_Å": 0}, "measured": ["Measured: optical gap 3.96 eV (roughly, as the cut-off of a 2 mm thickness, at an unstated temperature, by optical transmission, on a single crystal)."], "ground_state": {"method": "r²SCAN", "program": "dft", "energy_above_hull_meV_per_atom": 0, "magnetic_order": "none"}, "notes_on_the_results": {"notes": ["Without the coupling, neither edge is a threefold level that lies clear of the other bands, so no split-off energy is given."]}, "run_times": {"this_property": ["r²SCAN+SOC single point with band energies (36 atoms, 24 k-points, with a search for the band edges): 54 min on 16 vCPUs (AMD EPYC)."]}}